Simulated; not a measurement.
{"formula": "CaPu(PO4)2", "space_group": "C2/m", "property": "effective masses", "method": {"name": "r²SCAN without spin–orbit coupling or phonons, as the bare bands' conductivity masses, averaged over each edge's carriers at 300 K", "program": "The DFT code and BoltzTraP2 26.3.1"}, "notes": ["A carrier's mass is the harmonic mean over directions.", "The distance to the next band is the least at one k-point, among the states within 0.1 eV of the edge.", "A density-of-states mass is that of one band with both spins which would hold as many carriers.", "The moments are held in their order, which a real crystal may have lost at 300 K. Another order, even of nearly the same energy, can halve or double a heavy mass.", "Values are capped at 50 mₑ. A heavier mass is only rough, and the interpolation's noise can make it far too light.", "In reality an actinide's 5f bands are much changed by spin–orbit coupling and by correlation, which are left out, so the figures for any edge that is made of them are only a rough guide.", "Coordinates of k are in the reciprocal axes of the conventional cell.", "The remaining notes are on the crystal's structure and ground state.", "A partly filled 5f shell has several states in r²SCAN, and a calculation can end in one that is up to 0.1 eV per atom above the lowest, with another gap and another ranking of the magnetic orders.", "r²SCAN puts the filled 5f levels of plutonium too high and the empty ones too low, so the real gap may be much wider than r²SCAN's, as it was by 1.5 to 2 eV in our tests of three dioxides.", "r²SCAN can choose the wrong magnetic order, or give one to a crystal that really has none."], "caution": "Some of these results are doubtful; see the notes after them.", "values": {"electron_mass_mₑ": "over 50", "electron_masses_by_direction_mₑ": {"along a": "over 50", "along b": "over 50", "normal to the ab plane": "over 50"}, "electron_density_of_states_mass_mₑ": 20, "effective_density_of_conduction_states_at_300_K_per_cm3": 2.3e+21, "conduction_bottom_at": "zone-boundary point k = (1, 0, 0.5)", "distance_to_the_next_conduction_band_of_its_spin_eV": 0.51, "distance_to_the_conduction_bottom_of_the_other_spin_eV": 0.93, "hole_mass_mₑ": 8.1, "hole_masses_by_direction_mₑ": {"along b": 5.5, "at 18° from the normal to the bc plane": 7.8, "at 18° from c": 17}, "hole_density_of_states_mass_mₑ": 5.8, "effective_density_of_valence_states_at_300_K_per_cm3": 3.5e+20, "valence_top_at": "Γ", "distance_to_the_next_valence_band_of_its_spin_eV": 0.0, "distance_to_the_valence_top_of_the_other_spin_eV": 0.2}, "structure": {"cell": {"a": 7.931, "b": 5.336, "c": 7.631, "beta": 89.8}, "sites": [["Ca", "2a", 0, 0, 0], ["Pu", "2c", 0, 0, 0.5], ["P", "4i", 0.3755, 0, 0.7486], ["O", "4i", 0.27, 0, 0.5771], ["O", "4i", 0.2801, 0, 0.9178], ["O", "8j", 0.0132, 0.26, 0.2634]], "relaxed_in": "r²SCAN", "starting_structure": "a calculated one from the Open Quantum Materials Database"}, "ground_state": {"method": "r²SCAN", "program": "dft", "energy_above_hull_meV_per_atom": 67, "magnetic_order": "ferromagnetic", "kind_of_order_is_decided_in_this_method": false}, "notes_on_the_results": {"notes": ["Electrons, whose edge lies at the zone-boundary point k = (1, 0, 0.5): 93 mₑ along a, 130 along b and 830 normal to the ab plane, with a harmonic mean of 150. Their density-of-states mass, that of one band with both spins which would hold as many carriers as all their valleys do, is 20.4 mₑ. At the edge's own wavevector, the next band of its spin lies 0.87 eV higher. Among the states within 0.1 eV of the edge, that vertical distance falls to about 0.51 eV. The other spin's edge lies about 0.93 eV higher.", "The gap of these bands, 1.26 eV, is well under HSE06's, 2.74, so their edges may be other states than the real ones, or have other shapes.", "The remaining notes are on the crystal's structure and ground state.", "The crystal lies 67 meV per atom above another structure of this formula, one from Alexandria in space group I-4m2.", "The ground state's moments on plutonium are the spins alone, without the orbital moments that spin–orbit coupling brings. The real moments on plutonium, and their order, may be quite different, or they may vanish.", "The magnetic order is undecided, since the states that were compared may fill their orbitals differently."], "on_the_method": {"known_error": "We have no test on magnets or on bands as narrow as its electrons' and holes', whose masses depend strongly on the functional, and whose real carriers often hop as small polarons."}}, "run_times": {"this_property": ["r²SCAN single point with band energies, 7 runs (12 atoms, 48 k-points, spin-polarised): from 10 s (bands at 105 k-points) to 42 s (bands at 320 k-points) on 16 vCPUs, summing to 2.9 min.", "BoltzTraP2, band interpolation and Boltzmann transport (12 atoms, 6 bands, 632 irreducible k-points): 13 s on 4 vCPUs (AMD EPYC).", "Together these used 48 vCPU-minutes."]}}